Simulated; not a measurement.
{"formula": "GaCrTaO6", "space_group": "P4_2nm", "property": "infrared spectrum", "method": {"name": "r²SCAN+U (U = 1 eV on Cr), from the harmonic vibrations at Γ and the Born charges, with those charges from Berry phases, and with the electronic permittivity in HSE06", "program": "dft", "known_error": "In our tests of r²SCAN on 200 measured infrared and Raman lines of 41 crystals, half of the frequencies were within 1.6% and nine in ten within 7%, soft ones worst, but no intensity was compared with a measurement; none of those tests was on a magnet."}, "notes": ["In our tests HSE06's electronic permittivity was 5% below the measured one in MnO, and 7 to 25% below PBEsol+U's in four oxides.", "By symmetry, the optical modes are 3B1 + 9B2, seen in Raman spectra alone; 8A1 + 14E, seen in both Raman and infrared spectra; and 3A2, seen in neither.", "Only a few kinds of bond are examined in naming a mode's motion, so it may also stretch others.", "The lines are at their harmonic, transverse frequencies, and a negative one is imaginary. Stability away from Γ wasn't calculated. Intensities are areas, averaged over directions and for a mole of the formula as it's written. A relative one has the largest as 100, and is null where symmetry forbids the line. Brackets give the direction of the field that is absorbed. Only the main shares of the kinetic energy are given.", "The values leave out spin–orbit coupling.", "The remaining notes are on the crystal's structure and ground state.", "r²SCAN+U can choose the wrong magnetic order, or give one to a crystal that really has none."], "caution": "Some of these results are doubtful; see the notes after them.", "values": {"infrared_active_lines": 22, "strongest_line_cm-1": null, "as_calculated_for_the_unstable_structure": {"strongest_line_cm-1": null, "its_intensity_km_per_mol": null, "total_intensity_km_per_mol": 17396, "highest_polar_longitudinal_frequency_cm-1": 840, "lines": [{"frequency_cm-1": -172, "symmetry": "E (⊥ c)", "relative_intensity": 100, "raman_active": true, "kinetic_energy": "O 72%, Ta 22%"}, {"frequency_cm-1": 73, "symmetry": "E (⊥ c)", "relative_intensity": 0, "raman_active": true, "kinetic_energy": "Ta 82%"}, {"frequency_cm-1": 139, "symmetry": "B2", "relative_intensity": null, "raman_active": true, "kinetic_energy": "Ta 69%, Ga 19%"}, {"frequency_cm-1": 146, "symmetry": "E (⊥ c)", "relative_intensity": 23, "raman_active": true, "kinetic_energy": "Ga 65%, Cr 18%"}, {"frequency_cm-1": 149, "symmetry": "B1", "relative_intensity": null, "raman_active": true, "kinetic_energy": "O 100%"}, {"frequency_cm-1": 220, "symmetry": "E (⊥ c)", "relative_intensity": 7, "raman_active": true, "kinetic_energy": "O 85%"}, {"frequency_cm-1": 228, "symmetry": "E (⊥ c)", "relative_intensity": 11, "raman_active": true, "kinetic_energy": "Ga 70%"}, {"frequency_cm-1": 230, "symmetry": "A1 (∥ c)", "relative_intensity": 15, "raman_active": true, "kinetic_energy": "Ta 52%, O 23%, Ga 22%"}, {"frequency_cm-1": 235, "symmetry": "B2", "relative_intensity": null, "raman_active": true, "kinetic_energy": "Ga 57%, Ta 23%"}, {"frequency_cm-1": 238, "symmetry": "A2", "relative_intensity": null, "raman_active": false, "kinetic_energy": "O 100%"}, {"frequency_cm-1": 265, "symmetry": "A2", "relative_intensity": null, "raman_active": false, "kinetic_energy": "O 100%"}, {"frequency_cm-1": 299, "symmetry": "A1 (∥ c)", "relative_intensity": 30, "raman_active": true, "kinetic_energy": "Ga 60%, O 33%"}, {"frequency_cm-1": 308, "symmetry": "E (⊥ c)", "relative_intensity": 1, "raman_active": true, "kinetic_energy": "O 44%, Cr 32%, Ga 15%"}, {"frequency_cm-1": 317, "symmetry": "E (⊥ c)", "relative_intensity": 35, "raman_active": true, "kinetic_energy": "Cr 57%, O 27%"}, {"frequency_cm-1": 329, "symmetry": "B2", "relative_intensity": null, "raman_active": true, "kinetic_energy": "Cr 57%, O 26%, Ga 16%"}, {"frequency_cm-1": 333, "symmetry": "E (⊥ c)", "relative_intensity": 0, "raman_active": true, "kinetic_energy": "O 51%, Cr 39%"}, {"frequency_cm-1": 351, "symmetry": "E (⊥ c)", "relative_intensity": 0, "raman_active": true, "kinetic_energy": "O 90%"}, {"frequency_cm-1": 383, "symmetry": "B1", "relative_intensity": null, "raman_active": true, "kinetic_energy": "O 100%"}, {"frequency_cm-1": 404, "symmetry": "B1", "relative_intensity": null, "raman_active": true, "kinetic_energy": "O 100%"}, {"frequency_cm-1": 409, "symmetry": "A1 (∥ c)", "relative_intensity": 41, "raman_active": true, "kinetic_energy": "Cr 76%, O 23%", "motion": "stretches Cr–O"}, {"frequency_cm-1": 424, "symmetry": "E (⊥ c)", "relative_intensity": 0, "raman_active": true, "kinetic_energy": "O 97%"}, {"frequency_cm-1": 433, "symmetry": "E (⊥ c)", "relative_intensity": 3, "raman_active": true, "kinetic_energy": "O 98%", "motion": "stretches Cr–O and Ta–O"}, {"frequency_cm-1": 446, "symmetry": "A2", "relative_intensity": null, "raman_active": false, "kinetic_energy": "O 100%"}, {"frequency_cm-1": 462, "symmetry": "B2", "relative_intensity": null, "raman_active": true, "kinetic_energy": "O 99%"}, {"frequency_cm-1": 484, "symmetry": "E (⊥ c)", "relative_intensity": 3, "raman_active": true, "kinetic_energy": "O 93%", "motion": "stretches Ta–O"}, {"frequency_cm-1": 497, "symmetry": "A1 (∥ c)", "relative_intensity": 0, "raman_active": true, "kinetic_energy": "O 100%"}, {"frequency_cm-1": 512, "symmetry": "E (⊥ c)", "relative_intensity": 52, "raman_active": true, "kinetic_energy": "O 93%", "motion": "stretches Ta–O and Cr–O"}, {"frequency_cm-1": 527, "symmetry": "B2", "relative_intensity": null, "raman_active": true, "kinetic_energy": "O 93%"}, {"frequency_cm-1": 551, "symmetry": "A1 (∥ c)", "relative_intensity": 0, "raman_active": true, "kinetic_energy": "O 98%", "motion": "stretches Cr–O"}, {"frequency_cm-1": 613, "symmetry": "B2", "relative_intensity": null, "raman_active": true, "kinetic_energy": "O 98%", "motion": "stretches Ta–O and Cr–O"}, {"frequency_cm-1": 632, "symmetry": "E (⊥ c)", "relative_intensity": 10, "raman_active": true, "kinetic_energy": "O 94%", "motion": "stretches Ta–O"}, {"frequency_cm-1": 637, "symmetry": "A1 (∥ c)", "relative_intensity": 0, "raman_active": true, "kinetic_energy": "O 100%", "motion": "stretches Ta–O"}, {"frequency_cm-1": 673, "symmetry": "B2", "relative_intensity": null, "raman_active": true, "kinetic_energy": "O 78%, Cr 19%", "motion": "stretches Cr–O"}, {"frequency_cm-1": 695, "symmetry": "A1 (∥ c)", "relative_intensity": 4, "raman_active": true, "kinetic_energy": "O 99%", "motion": "stretches Ta–O and Cr–O"}, {"frequency_cm-1": 720, "symmetry": "B2", "relative_intensity": null, "raman_active": true, "kinetic_energy": "O 91%", "motion": "stretches Ta–O"}, {"frequency_cm-1": 821, "symmetry": "A1 (∥ c)", "relative_intensity": 0, "raman_active": true, "kinetic_energy": "O 100%", "motion": "stretches Ta–O"}, {"frequency_cm-1": 846, "symmetry": "B2", "relative_intensity": null, "raman_active": true, "kinetic_energy": "O 98%", "motion": "stretches Ta–O"}]}}, "structure": {"cell": {"a": 4.56, "c": 8.979}, "sites": [["Ga", "2a", 0, 0, 0], ["Cr", "2a", 0, 0, 0.3315], ["Ta", "2a", 0, 0, 0.6624], ["O", "4c", 0.1937, 0.1937, 0.1705], ["O", "4c", 0.1968, 0.1968, 0.4971], ["O", "4c", 0.2061, 0.2061, 0.8316]], "relaxed_in": "r²SCAN+U (U = 1 eV on Cr)", "starting_structure": "a calculated one from the Alexandria database"}, "ground_state": {"method": "r²SCAN+U", "program": "dft", "energy_above_hull_meV_per_atom": 58, "magnetic_order": "ferromagnetic", "kind_of_order_is_decided_in_this_method": false}, "notes_on_the_results": {"notes": ["The mode at 172i cm⁻¹ would give the strongest line if its frequency were real. No line or strength counts as a value, since the structure is unstable.", "The Born charges, as means over directions and each element's atoms, are 3.72 for Ga, 5.81 for Cr, 8.73 for Ta and −3.04 for O. A line's dipole needn't follow from the mean Born charges, since their principal values run from 4.57 to 7.17 for Cr and from −6.19 to −1.48 for O.", "An imaginary frequency means that in r²SCAN+U the crystal would distort along that vibration. Moving the atoms along the vibration at 172i cm⁻¹ would lower the space group to Cm or Pc, or further, depending on how its components are combined.", "The remaining notes are on the crystal's structure and ground state.", "The magnetic order is undecided, since the lowest states are too close to rank with confidence.", "The gap depends on the order: in r²SCAN+U and on the same k-points, another state, with opposed spins and no net moment, has a gap that is 0.32 eV wider.", "In our tests on oxides of tetravalent or pentavalent Cr, so narrow a gap in r²SCAN with a U was typically a quarter of HSE06's. So it may be several times too narrow, though the only one that we could set against measurement was too wide."]}, "run_times": {"this_property": ["r²SCAN+U finite-difference Γ-point phonons with their ground state (18 atoms, 192 k-points, spin-polarised): 14 min on 16 vCPUs (Intel Xeon).", "r²SCAN+U single point with Berry-phase polarisation, 22 runs (18 atoms, 320 k-points, spin-polarised): 17 s to 1.8 min each on 16 vCPUs, summing to 21 min.", "HSE06 single point (18 atoms, 75 k-points, spin-polarised): 3.6 min on 16 vCPUs (Intel Xeon).", "HSE06 DFPT permittivity and Born charges with their ground state (18 atoms, 75 k-points, further k-points of its own for the field's response, spin-polarised): 8.1 min on 32 vCPUs (Intel Xeon).", "Together these used 15 vCPU-hours."]}}